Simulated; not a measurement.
{"formula": "Nd3CuSnS7", "space_group": "P6_3", "property": "spontaneous polarisation and its reversal", "method": {"name": "r²SCAN, by the Berry phase along a path from a relaxed non-polar structure, at 0 K", "program": "Our DFT code, with our own scripts for that structure, the path, the branch and the barrier", "known_error": "The error of these figures isn't known, since our tests against measurement counted no such run."}, "notes": ["Of four far references that were found, DFT was given only the two that a learned potential, PET-OMat, chose after relaxing each itself. No value here is the potential's.", "References were sought only in the crystal's primitive cell. An antipolar order that needs a larger cell wasn't tried, and could lie far lower, even below the crystal.", "The search can miss a real ferroelectric, as in our tests it did NaNO₂, which reverses by turning its groups.", "Where a cation has a lone pair, as Pb, Bi and Sn can, r²SCAN can greatly overstate the polar distortion, as it did in PbTiO₃ and Sn₂P₂S₆.", "The values leave out spin–orbit coupling.", "The remaining notes are on the crystal's structure and ground state.", "Nd is calculated as trivalent, with its 4f electrons held in the core, so their moment and levels are left out. Its PAW file is pslibrary's, regenerated with an added f projector that was set by agreement with VASP.", "r²SCAN puts Cu's and Ag's filled d levels too high, so such a compound's gap is typically 0.6 to 1.1 eV too narrow, and can close.", "The ground state's values with spin–orbit coupling are our DFT code's without it, plus the changes that VASP finds in r²SCAN, since our DFT code can't add it with our PAW files that hold 4f electrons in the core."], "caution": "Some of these results are doubtful; see the notes after them.", "structure": {"cell": {"a": 10.079, "c": 6.232}, "sites": [["Nd", "6c", 0.144, 0.3589, 0], ["Cu", "2a", 0, 0, 0.0827], ["Sn", "2b", "1/3", "2/3", 0.4294], ["S", "2b", "1/3", "2/3", 0.8096], ["S", "6c", 0.0875, 0.568, 0.26], ["S", "6c", 0.1054, 0.2545, 0.5607]], "relaxed_in": "r²SCAN", "starting_structure": "a calculated one from the Materials Project"}, "values": {"spontaneous_polarisation_μC_per_cm2": null, "switching_barrier_upper_bound_meV_per_atom": null, "polar_well_depth_upper_bound_meV_per_atom": null, "ideal_switching_field_upper_bound_MV_per_cm": null}, "ground_state": {"method": "r²SCAN", "program": "our DFT code", "energy_above_hull_meV_per_atom": 0, "magnetic_order_without_4f_moments": "none"}, "notes_on_the_results": {"notes": ["This run failed a check, so its figures are only in these notes, as calculated, and aren't given as values. The route that was found is so long and so high that it says little of the crystal's own polarisation.", "The polarisation came out as 31.0 μC/cm², along −c. The polarisation is the change from the reference, a non-polar structure halfway to the reversed crystal, on the one branch that the Berry phase follows over 10 points of a path from there to the crystal, which are interpolated and not relaxed. It is the charge that this route carries, and one that moves other atoms, or turns whole molecules, can give another size or the opposite sign.", "Relaxed with its symmetry held, the reference has space group P-1, and came out 194 meV per atom above the crystal.", "With its own axes and origin, it has a = 6.719 Å, b = 9.667 Å, c = 9.95 Å, alpha = 116.03°, beta = 95.65° and gamma = 97.04°, with Nd at 2i (0.2212, 0.8228, 0.1164), Nd at 2i (0.3038, 0.297, 0.6153), Nd at 2i (0.3381, 0.2817, 0.194), Cu at 2i (0.3073, 0.4961, 0.9953), Sn at 2i (0.1993, 0.9407, 0.7255), S at 1a (0, 0, 0), S at 1b (0, 0, 0.5), S at 1d (0.5, 0, 0), S at 1h (0.5, 0.5, 0.5), S at 2i (0.0325, 0.3047, 0.3827), S at 2i (0.2175, 0.2329, 0.8713), S at 2i (0.2681, 0.5959, 0.8365), S at 2i (0.2769, 0.6069, 0.2339) and S at 2i (0.4702, 0.0835, 0.36).", "From the reference to the crystal, the crystal's sites move along the polarisation by Nd +0.24, Cu −0.27, Sn +0.68, S1 +0.06, S2 +0.11 and S3 −0.14 Å, measured from the mean of the S atoms. The largest shift in any direction is 1.60 Å, of Sn.", "Barrier to reversal: at most 205 meV per atom, at 56% of the way from the crystal to the reference. The points between the two are interpolated and not relaxed, so the hump may be far smaller or absent on a better path, and another route could be easier. Without the hump, the barrier would be the reference's own height.", "Ideal switching field: at most 139 MV/cm, from the path's steepest slope of the energy against the polarisation, with the whole crystal turning over at once. Real crystals switch at far lower fields, by moving the walls between domains, if they don't break down first.", "The path has a gap at every point that was calculated, and the reference's is 0.46 eV.", "Another reference, in space group P6_3/mmc, lies 228 meV per atom above the crystal. It gives no polarisation, since it has no gap, or one under 0.15 eV, in r²SCAN (whose gaps are usually too narrow).", "The search found only far references, which take a large shear, or a shift of over 1.2 Å for some atom or 0.56 Å as a root mean square. A real crystal may well not switch by so long a route."]}, "run_times": {"this_property": ["The learned potential PET-OMat, screening of polarisation-switching paths (24 atoms, 4 paths): 16 s on 4 vCPUs (Intel Xeon).", "Our DFT code, r²SCAN relaxation, 4 runs (24 atoms): from 17 s (112 k-points, 5 steps) to 53 s (24 k-points, 15 steps) on 16 vCPUs (AMD EPYC), summing to 1.9 min.", "Our DFT code, r²SCAN single point, 2 runs (24 atoms): 20 s (225 k-points) and 24 s (80 k-points) on 16 vCPUs (AMD EPYC).", "Our DFT code, r²SCAN single point with band energies, 2 runs (24 atoms, 45 k-points): 13 s (bands at 7 k-points) and 34 s (bands at 154 k-points) on 16 vCPUs (AMD EPYC).", "Our DFT code, r²SCAN single point with Berry-phase polarisation, 9 runs (24 atoms, 45 k-points): 16 to 25 s each on 16 vCPUs (AMD EPYC), summing to 3.2 min.", "Our DFT code, r²SCAN single point with Berry-phase polarisation (24 atoms, 45 k-points): 35 s on 4 vCPUs (AMD EPYC).", "Together these used 1.8 vCPU-hours."]}}